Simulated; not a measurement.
{"formula": "WC", "space_group": "P-6m2", "property": "the elastic constants, and the bulk, shear and Young's moduli", "method": {"name": "small strains, starting from the crystal as relaxed in r²SCAN+rVV10", "program": "our DFT code", "run_in": "r²SCAN+rVV10", "as_run": ["Our DFT code strained the relaxed crystal, in r²SCAN+rVV10."], "in_general": "The cell is strained slightly along each independent direction, its atoms are relaxed, and the elastic constants are read from the stresses, in the ground state's own method and magnetic order. The moduli are Hill's means for a dense polycrystal at 0 K. They say how a perfect crystal gives at first, and nothing of when it yields or breaks. Our DFT code, VASP or ABINIT gives the forces and stresses, and our own scripts fit the constants to them. Outside our DFT code they also relax the atoms, and they correct VASP's stress for its cutoff."}, "notes": ["Our DFT code strained the relaxed crystal, in r²SCAN+rVV10."], "values": {"bulk_modulus_in_GPa": 411, "shear_modulus_in_GPa": 301, "Young's_modulus_in_GPa": 726}, "structure": {"cell": {"a": 2.907, "c": 2.833}, "sites": [["W", "1a", 0, 0, 0], ["C", "1d", "1/3", "2/3", 0.5]], "relaxed_in": "r²SCAN+rVV10", "starting_structure": "a measured one from the Crystallography Open Database"}, "notes_on_the_results": {"notes": ["Elastic constants in GPa (atoms relaxed under strains of about 2%, x along a and y in the plane of a and b): C₁₁ = 748, C₁₂ = 247, C₁₃ = 178, C₃₃ = 1010, C₄₄ = 322.", "A polycrystal, by Hill's mean: bulk modulus 411 GPa, shear modulus 301 GPa, Young's modulus 726 GPa, Poisson's ratio 0.21."]}, "run_times": {"this_calculation": ["Our DFT code, r²SCAN+rVV10 relaxation in a fixed cell for the elastic constants, 4 runs (2 atoms, 22,736 k-points): from 16 s (1 step) to 2.4 min (4 steps) on 16 vCPUs (Intel Xeon), summing to 4.8 min."]}}